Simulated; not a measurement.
{"formula": "In5Ga", "space_group": "Cmmm", "property": "electric field gradients and quadrupole couplings", "method": {"name": "r²SCAN", "program": "dft", "known_error": "In our tests on 74 crystals, 83 quadrupole couplings of various elements lay typically 10% from the measured ones, and within 25% four times in five, though small ones can be far off."}, "notes": ["The gradients are for atoms at rest. Vzz is the tensor's principal value of largest size. A coupling is the size of eQVzz/h, for the isotope's tabulated quadrupole moment Q (Stone, IAEA, INDC(NDS)-0833, 2021). A site's number counts its element's sites in the structure's order.", "Spin–orbit coupling is left out, which can move the gradients at and beside In. In our tests it moved some heavy elements' by next to nothing, and Bi's in Bi₂Se₃ by over half."], "caution": "Some of these results are doubtful; see the notes after them.", "values": {"sites": {"In1": {"Vzz_1e21_V_per_m2": 4.88, "asymmetry": 0.33, "isotope": "115In", "quadrupole_coupling_size_MHz": 91.1, "highest_NQR_line_MHz": 15.0}, "In2": {"Vzz_1e21_V_per_m2": 4.78, "asymmetry": 0.17, "isotope": "115In", "quadrupole_coupling_size_MHz": 89.2, "highest_NQR_line_MHz": 14.8}, "In3": {"Vzz_1e21_V_per_m2": 5.01, "asymmetry": 0.01, "isotope": "115In", "quadrupole_coupling_size_MHz": 93.5, "highest_NQR_line_MHz": 15.6}, "Ga": {"Vzz_1e21_V_per_m2": 4.31, "asymmetry": 0.12, "Vzz_axis": "along a", "isotope": "69Ga", "quadrupole_coupling_size_MHz": 17.8, "highest_NQR_line_MHz": 8.94}}}, "structure": {"cell": {"a": 5.193, "b": 12.999, "c": 4.451}, "sites": [["In", "2a", 0, 0, 0], ["In", "4i", 0, 0.343, 0], ["In", "4j", 0, 0.1675, 0.5], ["Ga", "2c", 0.5, 0, 0.5]], "relaxed_in": "r²SCAN", "starting_structure": "a calculated one from the Alexandria database"}, "ground_state": {"method": "r²SCAN", "program": "dft", "energy_above_hull_meV_per_atom": 40, "magnetic_order": "none"}, "notes_on_the_results": {"notes": ["By Löwdin's projections, Ga's p orbital along the axis of Vzz holds 0.51 electrons, and the two across it 0.61 each on average. These counts move charge from anions to cations, so they compare only between sites with like neighbours, and to about 0.03 electron. In our tests an imbalance of under 0.2 electron followed the gradient poorly.", "At In1, In2 and In3, a coarser mesh of k-points may change the gradient by up to a quarter, or by 0.04 × 10²¹ V/m² where it is small."]}, "run_times": {"this_property": ["r²SCAN single point with electric field gradients (6 atoms, 2,688 k-points): 16 s on 16 vCPUs (AMD EPYC).", "r²SCAN single point with electric field gradients (6 atoms, 1,280 k-points): 30 s on 4 vCPUs (AMD EPYC).", "r²SCAN single point (6 atoms, 560 k-points): 22 s on 4 vCPUs (AMD EPYC).", "Together these used 7.7 vCPU-minutes."]}}